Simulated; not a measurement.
{"formula": "Tl2Hg3Se4", "space_group": "C2/c", "property": "relaxed structure and ground state", "method": {"name": "PBE", "program": "VASP 6.6.1", "in_general": "The crystal is relaxed with density functional theory in VASP, a plane-wave PAW code, using PBE, a GGA functional, with spin. DFT starts from a learned potential's guess (PET-MAD or PET-OMat) where that lies near the starting structure, and from the starting structure too where the guess goes far. A few collinear magnetic orders are tried wherever a moment survives, and the relaxation keeps the starting symmetry unless such an order lowers it. All this is at 0 K, for perfectly ordered crystals, without zero-point energy, spin–orbit coupling, a Hubbard U or long-range dispersion forces. VASP gives the energies, forces and stresses, and our own optimiser moves the atoms and the cell, with the stress corrected for the finite cutoff.", "caveats": ["Spin–orbit coupling, which is left out, may narrow this gap. In our tests on 202 insulators with thallium, pooled over methods from PBE and r²SCAN to hybrids and G₀W₀, it took 0.15 eV off the gap in the median, and up to 1.0."]}, "values": {"volume_Å3_per_atom": 31.76, "density_g_per_cm3": 7.71, "formation_energy_eV_per_atom": -0.272, "band_gap_eV": 1.24, "least_direct_gap_eV": 1.41, "magnetic_order": "none"}, "structure": {"cell": {"a": 12.617, "b": 6.976, "c": 14.153, "beta": 113.37}, "sites": [["Tl", "8f", 0.1909, 0.0767, 0.0634], ["Hg", "4e", 0, 0.1177, 0.25], ["Hg", "8f", 0.0555, 0.3937, 0.6508], ["Se", "8f", 0.0822, 0.3356, 0.4241], ["Se", "8f", 0.1755, 0.1197, 0.7517]], "relaxed_in": "PBE", "starting_structure": "a measured one from the Crystallography Open Database", "before_relaxation": {"space_group": "C2/c", "cell": {"a": 11.977, "b": 6.926, "c": 13.203, "beta": 116.36}, "sites": [["Tl", "8f", 0.1648, 0.0865, 0.0456], ["Hg", "4e", 0, 0.1338, 0.25], ["Hg", "8f", 0.0625, 0.3835, 0.6529], ["Se", "8f", 0.0972, 0.3621, 0.4309], ["Se", "8f", 0.1828, 0.1018, 0.7631]]}}, "measured": ["Measured at an unlisted temperature: a = 11.977 Å, b = 6.926 Å, c = 13.203 Å and β = 116.36° (Johnsen et al., Chemistry of Materials, 2011; COD 4000818). The relaxed volume is 16.5% larger. In the measured cell, the relaxed fractional coordinates put every atom within 0.31 Å of its measured place."], "notes_on_the_results": {"notes": ["Relaxed Tl₂Hg₃Se₄: space group C2/c, 18 atoms in the primitive cell, 31.76 Å³ per atom, 7.71 g/cm³", "Neighbours: Tl has 4 Se at 3.07 to 3.45 Å and 1 Tl at 3.66 Å [TlSe₄, all to one side, with angles of 75 to 164°; 1 more Se at 3.96 Å]. Hg1 has 4 Se (2 at 2.73 and 2 at 2.76 Å) [HgSe₄ tetrahedron, angles 106 to 112°]. Hg2 has 3 Se (2 at 2.50 and 1 at 3.38 Å, the nearest two 168° apart) [HgSe₃, flat, with angles of 90, 101 and 168°; 1 more Se at 3.49 Å]. Se1 has 3 Hg (1 at 2.50, 1 at 2.73 and 1 at 3.38 Å, the nearest two 95° apart) and 2 Tl at 3.26 and 3.45 Å. Se2 has 2 Hg at 2.50 and 2.76 Å (99° apart) and 2 Tl at 3.07 and 3.27 Å. The shortest Hg–Hg distance is 3.60 Å.", "Formation energy: −0.272 eV per atom, from hcp Tl (space group P6_3/mmc), simple cubic Hg (space group Pm-3m, not its usual form) and trigonal Se (space group P3_121).", "Magnetism: no moments survive from a start with parallel spins.", "Band gap (PBE): 1.24 eV, indirect, from the zone-boundary point k = (0.5, 0.5, 0) to Γ. The least direct gap is 1.41 eV, at Γ. Spin–orbit coupling, which is left out, may narrow this gap. In our tests on 202 insulators with thallium, pooled over methods from PBE and r²SCAN to hybrids and G₀W₀, it took 0.15 eV off the gap in the median, and up to 1.0. Here k is in the reciprocal axes of the conventional cell."]}, "run_times": {"this_calculation": ["VASP, PBE single point (18 atoms, 15 k-points, spin-polarised, light settings): 67 s on 32 vCPUs (AMD EPYC).", "The learned potential PET-OMat, finite-difference Hessian to precondition DFT's relaxation, 3 runs (18 atoms): 8 to 10 s each on 4 vCPUs, summing to 27 s.", "VASP, PBE relaxation, 3 runs (18 atoms): from 4.6 min (15 k-points, 3 steps) to 7.2 min (15 k-points, 7 steps) on 32 vCPUs (AMD EPYC), summing to 18 min.", "VASP, PBE single point with band energies (18 atoms, 25 k-points, bands at 67 k-points): 4.7 min on 32 vCPUs (Intel Xeon).", "Together these used 13 vCPU-hours."]}}